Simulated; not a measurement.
{"formula": "C12H14ClN3", "space_group": "P-1", "property": "refractive index and optical absorption", "method": {"name": "r²SCAN+rVV10 by independent particles, moved to HSE06's gap, without excitons, local fields, phonons or spin–orbit coupling", "program": "dft", "known_error": "In our tests on three crystals of molecules or rare-gas atoms the refractive index was 6 to 9% too high, partly because their relaxed cells are denser than the measured ones."}, "notes": ["Local fields, which are strong in a molecule or a molecular ion, would lower the index most along its bonds, and can halve the birefringence.", "The onsets rest on HSE06's gap, which is too narrow in such crystals, and leave out excitons, which lower a real edge and so take back much of that error, or reverse it. In our two tests, that gap lay 0.3 and 0.4 eV above the measured edge of absorption."], "caution": "The crystal's structure or ground state is in some doubt; see the notes after the results.", "values": {"refractive_index_at_long_wavelengths": 2.01, "electronic_permittivity": 4.03, "refractive_index_at_589_nm": 2.39, "refractive_index_at_589_nm_by_polarisation": {"at 33° from b": 1.58, "nearly perpendicular to the ab plane": 1.84, "at 32° from a": 3.37}, "birefringence_at_long_wavelengths": 1.001, "birefringence_at_589_nm": 1.795, "abbe_number": null, "onset_of_direct_absorption_at_1_per_μm_eV": 2.48, "onset_above_band_gap_eV": 0.02, "onset_of_direct_absorption_at_10_per_μm_eV": 2.53, "direct_absorption_at_589_nm_per_μm": 0, "efficiency_of_an_ideal_solar_cell_0.5_μm_thick_by_direct_absorption_percent": 12.6}, "structure": {"cell": {"a": 6.193, "b": 8.099, "c": 11.578, "alpha": 76.26, "beta": 79.25, "gamma": 88.85}, "sites": [["C", "2i", 0.0168, 0.4884, 0.2674], ["C", "2i", 0.0841, 0.4878, 0.1447], ["C", "2i", 0.1162, 0.9677, 0.1222], ["C", "2i", 0.1465, 0.8975, 0.3393], ["C", "2i", 0.1487, 0.4089, 0.3496], ["C", "2i", 0.2732, 0.4068, 0.1058], ["C", "2i", 0.3235, 0.8835, 0.4161], ["C", "2i", 0.341, 0.3312, 0.3109], ["C", "2i", 0.3999, 0.3283, 0.1898], ["C", "2i", 0.4232, 0.8085, 0.1901], ["C", "2i", 0.4591, 0.2743, 0.7236], ["C", "2i", 0.4703, 0.7318, 0.406], ["H", "2i", 0.0145, 0.4477, 0.9193], ["H", "2i", 0.0428, 0.0993, 0.8599], ["H", "2i", 0.0238, 0.7932, 0.3756], ["H", "2i", 0.0611, 1.0176, 0.3363], ["H", "2i", 0.0889, 0.102, 0.1209], ["H", "2i", 0.1019, 0.4132, 0.444], ["H", "2i", 0.2074, 0.9571, 0.0344], ["H", "2i", 0.244, 0.8742, 0.5101], ["H", "2i", 0.323, 0.4057, 0.0111], ["H", "2i", 0.3866, 0.6126, 0.4597], ["H", "2i", 0.3816, 0.2582, 0.5572], ["H", "2i", 0.4246, 1.0002, 0.3858], ["H", "2i", 0.4483, 0.2769, 0.373], ["H", "2i", 0.4787, 0.8041, 0.0963], ["N", "2i", 0.1709, 0.4334, 0.6852], ["N", "2i", 0.2414, 0.8936, 0.2146], ["N", "2i", 0.28, 0.3549, 0.7658], ["Cl", "2i", 0.3598, 0.7726, 0.8567]], "relaxed_in": "r²SCAN+rVV10", "starting_structure": "a measured one from the Crystallography Open Database"}, "ground_state": {"method": "r²SCAN+rVV10", "program": "dft", "energy_above_hull_meV_per_atom": 255, "magnetic_order": "none"}, "notes_on_the_results": {"notes": ["Every transition is moved up by 0.59 eV, which makes the least direct gap 2.47 eV, as in HSE06. That is also its band gap, to within 0.02 eV.", "The transition across r²SCAN+rVV10's least direct gap, at Γ, is forbidden or nearly so: its Kane energy 2|p|²/m is under 0.01 eV. The first transition at that point whose mean Kane energy is 1 eV or more lies 0.04 eV higher. But absorption is strong just above that gap, so the transition across the least direct gap doesn't describe the edge.", "Some polarisation reaches 1 per μm at 2.47 eV, and at 3.99 eV all of them do, a spread of 1.52 eV. The first polarisation lies at 30° from a and the last at 40° from a, 56° apart. In between, the strongest absorption falls back to 0.48 per μm, at 3.67 eV.", "Up to 9 eV, the mean ε₂, smoothed by 0.1 eV, has 5 peaks, of which the lowest in energy and the most prominent are 11 at 2.8 eV, 0.92 at 4.1 eV, 1.5 at 4.8 eV and 2.6 at 5.9 eV.", "The mean index rises by 1.2630 from 656 to 486 nm, for an Abbe number of 1.1, which doesn't count, since the crystal absorbs at or near those wavelengths.", "Sunlight (AM1.5G) offers 6.7 mA/cm² above the band gap of 2.46 eV, of which a film 500 nm thick on a mirror, with no reflection at its front, absorbs 6.3. With only the radiative loss of a perfect absorber with that gap, a film's efficiency would be 12.6%.", "The remaining notes are on the crystal's structure and ground state.", "Its volume ends 8% smaller than in the measured structure from which it began. The calculation leaves out thermal and zero-point expansion.", "In our tests on crystals of molecules, so narrow a gap in r²SCAN+rVV10 was typically 25 to 40% narrower than HSE06's, which may itself be too narrow."]}, "run_times": {"this_property": ["HSE06 single point with band energies (60 atoms, 20 k-points, bands at 6 k-points): 25 s on 32 vCPUs (AMD EPYC).", "r²SCAN+rVV10 single point with independent-particle optics (60 atoms, 36 k-points, 223 bands, k·p interpolation between the k-points): 41 s on 16 vCPUs (AMD EPYC).", "r²SCAN+rVV10 single point with independent-particle optics (60 atoms, 36 k-points, 1 k-point for the optics, 77 empty bands): 36 s on 16 vCPUs (AMD EPYC).", "Together these used 34 vCPU-minutes."]}}